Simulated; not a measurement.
{"formula": "Hf2Ag", "space_group": "I4/mmm", "property": "dilute substitutional solute", "of": {"solute": "Si"}, "method": {"name": "r²SCAN supercell, relaxed in a fixed cell and corrected for its strain", "program": "dft", "known_error": "In pure non-magnetic metals, plain r²SCAN missed 22 measured heats of solution by 0.13 eV on average and up to 0.5, 32 changes of volume by 0.6 Å³ and up to 3.8, with transition metals' the worst, and 18 bindings with a vacancy by 0.07 eV and up to 0.2, and all three heats at saturation were 0.3 to 0.7 eV too high; no compound was checked."}, "notes": ["One atom of Si took the place of one of Ag or Hf in a supercell of 54 atoms that repeats every 9.6 Å, and the atoms were relaxed in the fixed cell. Each of two unlike sites was calculated.", "The values leave out spin–orbit coupling."], "structure": {"cell": {"a": 3.206, "c": 11.943}, "sites": [["Hf", "4e", 0, 0, 0.3353], ["Ag", "2a", 0, 0, 0]], "relaxed_in": "r²SCAN", "starting_structure": "a calculated one from the Materials Project"}, "values": {"replaces": "Ag", "heat_of_solution_from_its_element_eV": -0.89, "chemical_potential_of_the_replaced_atom_for_that_heat_from_its_element_eV": -0.32, "heat_of_solution_at_saturation_eV": 1.48, "change_of_volume_Å3_per_solute_atom": -2.9}, "ground_state": {"method": "r²SCAN", "program": "dft", "energy_above_hull_meV_per_atom": 0, "magnetic_order": "none"}, "notes_on_the_results": {"notes": ["Its heat of solution on Ag is −0.89 eV, counted from Si (space group Fd-3m), so dissolving it gives off heat. That is for the growth of the host that favours the solute most, with a chemical potential, counted from the element at 0 K, of −0.32 eV for Ag, in equilibrium with elemental Hf. The heat would be 0.08 eV on Hf, in the growth that favours each. So those differences needn't be site preferences. The Si prefers the site of Ag to that of Hf by 1.07 eV where the host is grown poorest in Ag, and the site of Ag to that of Hf by 0.78 eV where it is poorest in Hf. At saturation the heat on Ag is 1.48 eV, with chemical potentials, counted from the elements at 0 K, of −2.17 eV for Si and −0.12 eV for Ag, in equilibrium with solid Hf₂Si from the Materials Project. The higher the heat at saturation, the less dissolves.", "With the Si on Ag, relaxing moves the nearest atoms: 8 Hf by 0.04 Å inwards; 4 Ag by 0.04 Å outwards. The Si stays on the site, and as nearest neighbours has 8 Hf at 2.96 Å and 4 Ag at 3.25 Å. By the cell's stress and the host's bulk modulus, each atom of Si would shrink the crystal by 2.9 Å³, or 14% of a mean atom's volume. This state has no moments, and no run started with one on the solute.", "On Hf the Si would change the volume by −8.6 Å³, and has 8 Hf at 2.80 to 3.16 Å and 4 Ag at 3.21 Å.", "No site between the atoms was calculated. Each cell was relaxed again after the Si had been pushed 0.3 Å off its place, so that no symmetry could hold it. That gained no more than 0.02 eV. A lower form may still have been missed. Zero-point motion and the entropy of vibrations are left out."]}, "run_times": {"this_property": ["Choice of a supercell: 3 s on 16 vCPUs (AMD EPYC).", "r²SCAN single point, 3 runs (3 atoms, 2,700 k-points): 12 to 16 s each on 4 vCPUs, summing to 41 s.", "r²SCAN single point, 4 runs (54 atoms): from 62 s (3×3×3 k-mesh, spin-polarised) to 2.6 min (150 k-points) on 16 vCPUs (AMD EPYC), summing to 6.9 min.", "r²SCAN relaxation in a fixed cell, 6 runs (54 atoms, 3×3×3 k-mesh): from 29 s (4 steps) to 3.5 min (5 steps) on 16 vCPUs, summing to 9.8 min.", "Together these used 4.5 vCPU-hours.", "Its runs, timed or not, include those on the perfect crystal, but not any shared ones behind its elements' energies and its competing phases."]}}